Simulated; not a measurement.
{"formula": "CsNa2SbCl6", "space_group": "R3", "property": "Bader charges", "method": {"name": "r²SCAN+rVV10, with Bader's analysis of the density", "program": "our DFT code", "known_error": "In our tests on over 100 crystals, our DFT code's and VASP's mean charges of an element differed by 0.01 e in the median, and by about 0.3 e at most, in perchlorates, where our DFT code's match a calculation with all the electrons."}, "notes": ["Sites are numbered by element in the order of the structure's list, and are given only where an element's atoms differ by 0.05 e or more.", "A Bader charge is not an oxidation state: in a salt it's usually smaller, and in an alloy it also counts how the atoms share the space.", "Our own script averages the atoms' charges, and gives any maximum of the density on a bond between two like atoms of a non-metal or metalloid to those atoms.", "The values leave out spin–orbit coupling.", "The remaining notes are on the crystal's structure and ground state.", "The gap of a halide in r²SCAN+rVV10 is typically 25 to 35% too narrow, by our tests.", "With spin–orbit coupling a gap in r²SCAN+rVV10 is usually too narrow, so it needn't be nearer the real one than the gap without."], "structure": {"cell": {"a": 7.203, "c": 19.194}, "sites": [["Cs", "3a", 0, 0, 0], ["Na", "3a", 0, 0, 0.216], ["Na", "3a", 0, 0, 0.7435], ["Sb", "3a", 0, 0, 0.5476], ["Cl", "9b", -0.0078, 0.3301, 0.1452], ["Cl", "9b", 0.1326, 0.7784, 0.3022]], "relaxed_in": "r²SCAN+rVV10", "starting_structure": "a calculated one from the Alexandria database"}, "values": {"mean_charges_e": {"Cs": 0.88, "Na": 0.88, "Sb": 1.7, "Cl": -0.72}, "charges_of_unlike_sites_e": {"Cl1": -0.75, "Cl2": -0.69}, "mean_basin_volumes_Å3": {"Cs": 38.6, "Na": 9.1, "Sb": 20.1, "Cl": 34.7}}, "ground_state": {"method": "r²SCAN+rVV10", "program": "our DFT code", "energy_above_hull_meV_per_atom": 55, "magnetic_order": "none"}, "run_times": {"this_property": ["Our DFT code, r²SCAN+rVV10 single point with Bader charges (10 atoms, 5×5×5 k-mesh): 37 s on 4 vCPUs (Intel Xeon)."]}}